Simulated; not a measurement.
{"formula": "Ni2Pt2Cu", "space_group": "Immm", "property": "optical response and colour of a metal", "method": {"name": "r²SCAN", "program": "dft", "known_error": "In our tests on 21 metals, its reflectance near 633 nm missed the measured one by 4 percentage points in the median, but by 19 to 28 in copper, TiN and AuAl₂, and in an earlier test by 38 in VN."}, "notes": ["The spectrum is that of independent particles, without local fields or spin–orbit coupling. The free electrons' damping isn't calculated, but taken as 0.1 eV. The transitions between bands are smeared by 0.1 eV, and their lifetimes, which would smooth peaks and dips, are left out.", "A reflectance is a flat surface's at normal incidence, and the colour is that of its mirror reflection in daylight. They and ε are means over polarisations. The film is free-standing and has that mean ε, and the sunlight is AM1.5G. The sphere is far smaller than the wavelength, and a value for a range is a mean over photon energy.", "r²SCAN puts the filled d bands of Cu too high, so any transitions from them begin too low, in a true metal by some tenths of an eV. These are the figures of the magnetic order that is given, and can change much with that order. The plasma energy and colour can be far off if the moments are false.", "The lowest plasmon is taken as the first energy at which ε₁ rises through zero with an ε₂ under 2, or under 5 if that zero is sharp.", "The remaining notes are on the crystal's structure and ground state.", "r²SCAN can give a metal moments that are too large, or that the real one lacks, and can choose the wrong order."], "structure": {"cell": {"a": 2.717, "b": 3.535, "c": 13.323}, "sites": [["Ni", "4i", 0, 0, 0.2044], ["Pt", "4i", 0, 0, 0.3953], ["Cu", "2a", 0, 0, 0]], "relaxed_in": "r²SCAN", "starting_structure": "a calculated one from the Alexandria database"}, "values": {"unscreened_plasma_energy_of_free_electrons_eV": 5.18, "least_unscreened_plasma_energy_over_polarisations_eV": 4.59, "polarisation_of_plasmon_and_onset": "along a", "lowest_plasmon_eV": null, "interband_onset_eV": null, "reflectance_percent": {"450 nm": 61, "550 nm": 67, "633 nm": 71, "650 nm": 72}, "permittivity_at_633_nm": {"ε1": -16, "ε2": 21}, "interband_ε2": {"0.5 eV": 137, "0.75 eV": 86, "1 eV": 57, "1.25 eV": 43, "1.5 eV": 34, "2 eV": 20, "3 eV": 12, "5 eV": 4.9}, "plasmonic_quality_−ε1/ε2_at_633_nm": 0.74, "colour_CIELAB": {"L*": 86, "a*": 1, "b*": 5, "C*": 5}, "sunlight_absorbed_by_an_opaque_piece_percent": 28, "daylight_through_a_10_nm_film_percent": 22, "width_of_hyperbolic_range_eV": 0.0, "absorption_of_a_small_sphere_in_water_um2_per_um3": {"400 to 700 nm": 15, "700 to 1350 nm": 3.0}, "mean_interband_ε2_from_800_to_2500_nm": 66}, "ground_state": {"method": "r²SCAN", "program": "dft", "energy_above_hull_meV_per_atom": 30, "magnetic_order": "ferromagnetic"}, "notes_on_the_results": {"notes": ["The free electrons' plasma energy is 5.18 eV (5.8 along a, 5.1 along b and 4.6 along c). The plasmon is given for light polarised along a, where the crystal conducts best. That polarisation's ε₁ first rises through zero at 7.90 eV, but with an ε₂ of 3.4 that is too damped to count as a plasmon. With such a loss a zero counts only if its width is under a fifth of its energy, and this one's width is 7.54 eV. That polarisation has no plasmon up to 24 eV.", "For light polarised along a, the ε₂ of the transitions between bands is already over 1 at 0.3 eV, the lowest energy that is looked at, so no onset is given.", "At 633 nm, depending on the polarisation, it reflects 68% along a, 72% along b and 73% along c, a contrast of 5 points.", "The absorption of a small sphere of it in water has no strong, clear peak between 0.5 and 5 eV, but rises to 100 μm² per μm³ by 5 eV. The sphere's plasmon needs ε₁ near −3.5 and a small ε₂.", "From 6.25 eV to 6.71 eV, ε₁ is negative for one polarisation and positive for another, and that is the widest of several such stretches. But to count as hyperbolic it has to be larger in size than ε₂ in both, and no such range is 0.05 eV wide. Within that stretch it comes nearest at 6.53 eV, where ε is −0.62 + 5.1i along a, −0.06 + 4.4i along b and 0.60 + 4.9i along c."]}, "run_times": {"this_property": ["r²SCAN single point with independent-particle optics (5 atoms, 1,620 k-points, 810-point k-mesh for the optics, 91 bands, k·p interpolation between the k-points, spin-polarised): 2.6 min on 4 vCPUs (AMD EPYC)."]}}